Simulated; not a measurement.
{"formula": "AgC2N2H4S", "space_group": "P-1", "property": "Bader charges", "method": {"name": "r²SCAN+rVV10, with Bader's analysis of the density", "program": "our DFT code", "known_error": "In our tests on over 100 crystals, our DFT code's and VASP's mean charges of an element differed by 0.01 e in the median, and by about 0.3 e at most, in perchlorates, where our DFT code's match a calculation with all the electrons."}, "notes": ["Sites are numbered by element in the order of the structure's list, and are given only where an element's atoms differ by 0.05 e or more.", "A Bader charge is not an oxidation state: in a salt it's usually smaller, and in an alloy it also counts how the atoms share the space.", "Our own script averages the atoms' charges, and gives any maximum of the density on a bond between two like atoms of a non-metal or metalloid to those atoms.", "The remaining notes are on the crystal's structure and ground state.", "r²SCAN+rVV10 puts Cu's and Ag's filled d levels too high, so such a compound's gap is typically 0.6 to 1.1 eV too narrow, and can close."], "caution": "The crystal's structure or ground state is in some doubt; see the notes after the results.", "structure": {"cell": {"a": 5.885, "b": 6.172, "c": 7.075, "alpha": 65.88, "beta": 78.5, "gamma": 83.37}, "sites": [["Ag", "2i", 0.0638, 0.2231, 0.1071], ["C", "2i", 0.3815, 0.0128, 0.5626], ["C", "2i", 0.3901, 0.7207, 0.1207], ["N", "2i", 0.2638, 0.7861, 0.6732], ["N", "2i", 0.4197, 0.2763, 0.9702], ["H", "2i", 0.2324, 0.7261, 0.5663], ["H", "2i", 0.2702, 0.1403, 0.4569], ["H", "2i", 0.3692, 0.6609, 0.7639], ["H", "2i", 0.4001, 0.0816, 0.6785], ["S", "2i", 0.1247, 0.7085, 0.2472]], "relaxed_in": "r²SCAN+rVV10", "starting_structure": "a measured one from the Crystallography Open Database"}, "values": {"mean_charges_e": {"Ag": 0.56, "C": 0.44, "N": -1.26, "H": 0.22, "S": 0.18}, "charges_of_unlike_sites_e": {"C1": 0.34, "C2": 0.54, "N1": -1.11, "N2": -1.4, "H1": 0.41, "H2": 0.03, "H3": 0.42, "H4": 0.04}, "mean_basin_volumes_Å3": {"Ag": 20.7, "C": 9.0, "N": 14.9, "H": 4.8, "S": 26.1}}, "ground_state": {"method": "r²SCAN+rVV10", "program": "our DFT code", "energy_above_hull_meV_per_atom": 173, "magnetic_order": "none"}, "notes_on_the_results": {"notes": ["The remaining notes are on the crystal's structure and ground state.", "Its volume ends 6% smaller than in the measured structure from which it began.", "The crystal's strongest bonds, judged by their lengths, formed layers before its relaxation, and now form a three-dimensional network."]}, "run_times": {"this_property": ["Our DFT code, r²SCAN+rVV10 single point with Bader charges (20 atoms, 180 k-points): 14 s on 16 vCPUs (AMD EPYC)."]}}